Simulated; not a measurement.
{"film": "amorphous In–Ga–Zn oxide (In:Ga:Zn = 4:2:3)", "defect": "one H in an oxygen vacancy", "method": "Plane-wave PAW DFT in VASP 6.6.1, with the potentials In_d, Ga_d_GW, Zn, O and H, at 450 eV, in a periodic amorphous cell of about 72 metal atoms, made self-consistent at the one k-point (¼, ¼, ¼). Each run begins with a rough one in PBEsol, which in a charged cell gives a BRMIX warning, as it starts from neutral atoms. Every run is a single point at a structure that r²SCAN relaxed in our DFT code, in a cell that a learned potential had quenched. A defect's structure is a minimum from a search about one site. It needn't be the lowest there, nor its charge the stable one. The cell has one defect for about 100 O, and a uniform background cancels any charge. Its O are matched to the perfect film's by the least movement, which also names any vacant site, and a distance from the defect is from the nearest of that site and its H. r²SCAN and LAK are meta-GGAs, and HSE06 is a screened hybrid. A hyperfine coupling, as ESR or ENDOR sees it, is between the cell's one unpaired electron and a nucleus, with the atoms at rest, scalar relativity and no spin–orbit coupling. It has an isotropic (Fermi contact) part and a dipolar one, and its principal values include both. The core's polarisation is included for O, and left out for the metals. The nuclear g-factors are 5.586 for ¹H, −0.758 for ¹⁷O, 1.231 for ¹¹⁵In, 1.344 for ⁶⁹Ga and 0.350 for ⁶⁷Zn, from PySCF's table. An atom's spin is that within its own sphere, so the atoms' spins add up to less than one, and H's small sphere holds only about 37% of a neutral H atom's. The spread is the share of the atoms over which the spin lies, by the participation ratio of their spins' sizes. The pattern's standard deviation is that in field of all the ESR lines together, resolved splittings included, from the couplings of all the cell's In, Ga and H, taken as those isotopes, over all directions, at a g of 2 and in a much greater field. It isn't one line's width, and where one nucleus gives most of it, ESR may see separate lines. In, Ga and Zn count as bonded to O within 2.65, 2.35 and 2.5 Å, and to H within 2.45, 2.2 and 2.25, and H to O within 1.3.", "film's_making": "The film is modelled by 6 cubic, periodic and stoichiometric cells of 168 atoms, with no surface and no hydrogen of their own. A learned potential cooled each from a melt, at 10 K/ps from 1,900 to 700 K, at no pressure. 2 more of this film's cells were dropped for beginning to crystallise. r²SCAN relaxed the cells to zero pressure, though a cube keeps a shear stress of about 1 GPa, and aged them: it put a vacancy (neutral, and +2) or a proton at each O, or a hydride beside each metal atom, relaxed, undid that and relaxed again, and kept any form that was over 0.04 eV lower with no O–O or metal–metal bond. A wider search can still find lower ones. A sputtered or ALD film isn't made so, and its structure may differ.", "known_errors": "Such a form is almost never the stable one, and many sites have none. Of about 2,100, 99% lay over the mean of the two neighbouring charges in HSE06, and a neutral H atom by 1.7 to 3.2 eV. In eight small radicals in r²SCAN, each element's largest principal values were on average within 3% of those of PySCF with all electrons. In another, whose spin lies in a p orbital of O, r²SCAN's isotropic part there was 50% too large, and HSE06's 4%. At a Zn with spin in its d shell, the core's term that is left out can exceed the isotropic coupling. In six defects' cells in r²SCAN, four k-points moved the largest isotropic coupling by at most 3%, though in three the gap closed, so a larger cell, which wasn't tried, might not hold the electron so. LAK's and HSE06's values are at r²SCAN's structure, and would differ at their own. No second code has repeated a film.", "lab_check": "Against the largest principal values at ten nuclei, of interstitial Zn in ZnSe, H in CaF₂, muonium in MgO and the radicals ZnH, GaO and InO, HSE06's median miss was 5%, with eight within 30%, which passes our bars of 15% and three quarters. r²SCAN's was 5%, and LAK's 6%. But the only Ga and In among them, in GaO and InO, were 46 and 68% too small in HSE06, 30 and 44% in r²SCAN, and 10 and 12% in LAK. We found no measured coupling of a vacancy, or in a film.", "series": "Hyperfine couplings: single H atoms in oxygen vacancies in amorphous In–Ga–Zn oxide (In:Ga:Zn = 4:2:3)", "cell": {"name": "cell 2, site 113", "atoms_with_no_defect": "In32 Ga16 Zn24 O96", "side_Å": 12.93, "film's_density_g/cm³": 6.04}, "charge": "0", "hydrogen_is": "H on metal", "metals_about_the_vacant_site_in_the_perfect_film": "In3", "atoms_within_4_Å_of_the_defect_or_described_below,_by_their_numbers_in_this_cell,_xyz_in_Å": "the vacant site: 0.23 -0.18 -0.52; H 167: 0.00 0.00 0.00; In 14: 0.04 1.89 -0.05; In 15: 0.16 -1.32 1.37; In 3: 0.61 -0.98 -2.66; O 94: 1.42 -2.24 -1.06; O 87: 2.26 -0.86 1.36; O 141: -2.08 -1.36 1.39; O 109: 2.12 2.07 0.05; O 140: -2.67 -0.24 -1.30; Ga 44: 2.92 -1.50 -0.21; O 95: -0.84 2.43 1.72; O 88: -1.62 2.39 -1.27; O 159: -1.03 0.38 -3.47; O 112: 0.80 2.69 -2.08; Zn 57: -2.67 -1.96 -0.48; O 158: 2.21 0.18 -3.39; O 110: -0.23 -1.01 3.38; O 120: 3.67 -0.31 -1.35; In 16: 2.88 1.72 -1.91; O 153: 0.06 -3.44 1.01; Ga 36: -0.72 2.25 -3.08; Ga 37: -3.30 -0.18 2.08; Ga 41: 0.96 -4.03 -0.56; In 23: -3.52 1.54 -0.83; In 19: 2.40 1.46 -5.12; In 25: -4.00 -2.25 -6.11; In 18: -0.38 -4.23 5.96; Zn 56: -2.05 -3.20 -4.01", "about_this_form": ["This form is a separate and much higher structure, and not the next lower charge's form with one electron fewer.", "In r²SCAN this form's highest filled level lies over the conduction edge or within 0.3 eV of it, so in a larger cell the band may take its electrons."], "electrons": "one more than O²⁻, OH⁻, H⁻ and H₂ need", "spin's_spread": {"r²SCAN": 0.044, "LAK": 0.038, "HSE06": 0.029}, "atom_with_the_most_spin_in_its_sphere": {"r²SCAN": "In 3", "LAK": "In 3", "HSE06": "In 3"}, "nuclei,_which_are_any_H_and_the_atoms_with_the_most_spin_or_contact_density": [{"nucleus": "¹H of atom 167", "neighbours_(and_how_many_O_each_metal_has)": "In at 1.89 Å (4 O), In at 1.91 Å (4 O); nearest O at 2.78 and 2.85 Å", "spin_in_s,_p_and_d": {"r²SCAN": "0.007 0.000 0.000", "LAK": "0.007 0.000 0.000", "HSE06": "0.005 0.000 0.000"}, "isotropic_coupling_MHz": {"r²SCAN": 26.9, "LAK": 26.5, "HSE06": 20.6}, "principal_values_MHz": {"r²SCAN": [24.3, 25.0, 31.5], "LAK": [23.7, 24.4, 31.5], "HSE06": [17.5, 18.2, 26.0]}}, {"nucleus": "¹¹⁵In of atom 3", "neighbours": "O at 2.11, 2.11, 2.19 and 2.29 Å; nearest metal Zn at 3.28 Å", "from_the_defect_Å": 2.32, "in_the_perfect_film": "O at 2.09, 2.11, 2.15, 2.17, 2.21 and 2.45 Å; nearest metal Ga at 3.29 Å", "moved_from_there_Å": 0.22, "spin_in_s,_p_and_d": {"r²SCAN": "0.174 0.046 0.000", "LAK": "0.192 0.052 -0.004", "HSE06": "0.214 0.047 0.003"}, "isotropic_coupling_MHz": {"r²SCAN": 5619, "LAK": 6044, "HSE06": 6285}, "principal_values_MHz": {"r²SCAN": [5570, 5583, 5704], "LAK": [5984, 6005, 6145], "HSE06": [6230, 6246, 6380]}}, {"nucleus": "¹⁷O of atom 159", "from_the_defect_Å": 3.26, "in_the_perfect_film": "Ga at 1.89 Å (5 O), Ga at 1.89 Å (5 O), Zn at 1.92 Å (4 O), In at 2.45 Å (6 O)", "moved_from_there_Å": 0.15, "spin_in_s,_p_and_d": {"r²SCAN": "0.014 0.056 0.000", "LAK": "0.014 0.063 0.000", "HSE06": "0.016 0.060 0.000"}, "isotropic_coupling_MHz": {"r²SCAN": -131, "LAK": -136, "HSE06": -147}, "principal_values_MHz": {"r²SCAN": [-120, -120, -152], "LAK": [-125, -125, -158], "HSE06": [-134, -134, -171]}}, {"nucleus": "¹⁷O of atom 94", "neighbours_(and_how_many_O_each_metal_has)": "Ga at 1.88 Å (4 O), Ga at 1.91 Å (4 O), In at 2.19 Å (4 O)", "from_the_defect_Å": 2.44, "in_the_perfect_film": "Ga at 1.85 Å (4 O), Ga at 1.85 Å (4 O), In at 2.21 Å (6 O)", "moved_from_there_Å": 0.37, "spin_in_s,_p_and_d": {"r²SCAN": "0.011 0.047 0.000", "LAK": "0.011 0.053 0.000", "HSE06": "0.012 0.050 0.000"}, "isotropic_coupling_MHz": {"r²SCAN": -100, "LAK": -106, "HSE06": -111}, "principal_values_MHz": {"r²SCAN": [-90, -91, -118], "LAK": [-96, -97, -124], "HSE06": [-101, -101, -131]}}, {"nucleus": "⁶⁷Zn of atom 56", "neighbours": "O at 1.88, 1.90, 2.14 and 2.16 Å; nearest metal Ga at 2.85 Å", "from_the_defect_Å": 5.14, "in_the_perfect_film": "O at 1.91, 1.92, 1.96 and 2.04 Å; nearest metal Ga at 2.86 Å", "moved_from_there_Å": 0.36, "spin_in_s,_p_and_d": {"r²SCAN": "0.003 0.002 0.004", "LAK": "0.002 0.002 0.005", "HSE06": "0.003 0.003 0.003"}, "isotropic_coupling_MHz": {"r²SCAN": 11.8, "LAK": 8.2, "HSE06": 11.6}, "principal_values_MHz": {"r²SCAN": [10.4, 11.4, 13.6], "LAK": [6.6, 7.6, 10.3], "HSE06": [10.3, 11.1, 13.5]}}, {"nucleus": "¹¹⁵In of atom 19", "neighbours": "O at 2.07, 2.12, 2.13, 2.16 and 2.34 Å; nearest metal Zn at 3.11 Å", "from_the_defect_Å": 5.35, "in_the_perfect_film": "O at 2.06, 2.15, 2.15, 2.18 and 2.24 Å; nearest metal Zn at 3.00 Å", "moved_from_there_Å": 0.02, "spin_in_s,_p_and_d": {"r²SCAN": "0.004 0.000 0.001", "LAK": "0.003 0.000 0.001", "HSE06": "0.004 0.000 0.001"}, "isotropic_coupling_MHz": {"r²SCAN": 122, "LAK": 94, "HSE06": 107}, "principal_values_MHz": {"r²SCAN": [121, 122, 123], "LAK": [93, 93, 95], "HSE06": [106, 107, 109]}}, {"nucleus": "¹¹⁵In of atom 25", "neighbours": "O at 2.17, 2.18, 2.21, 2.21, 2.29 and 2.30 Å; nearest metal Zn at 3.02 Å", "from_the_defect_Å": 7.31, "in_the_perfect_film": "O at 2.05, 2.14, 2.22, 2.24, 2.28 and 2.33 Å; nearest metal In at 3.13 Å", "moved_from_there_Å": 0.11, "spin_in_s,_p_and_d": {"r²SCAN": "0.004 0.001 0.000", "LAK": "0.003 0.001 0.000", "HSE06": "0.003 0.001 0.000"}, "isotropic_coupling_MHz": {"r²SCAN": 114, "LAK": 87, "HSE06": 88}, "principal_values_MHz": {"r²SCAN": [113, 113, 116], "LAK": [86, 86, 89], "HSE06": [87, 87, 90]}}, {"nucleus": "¹¹⁵In of atom 18", "neighbours": "O at 2.09, 2.10, 2.11, 2.23 and 2.38 Å; nearest metal In at 3.33 Å", "from_the_defect_Å": 7.32, "in_the_perfect_film": "O at 2.10, 2.10, 2.11, 2.22 and 2.41 Å; nearest metal In at 3.29 Å", "moved_from_there_Å": 0.06, "spin_in_s,_p_and_d": {"r²SCAN": "0.003 0.000 0.000", "LAK": "0.003 0.000 0.000", "HSE06": "0.002 0.000 0.000"}, "isotropic_coupling_MHz": {"r²SCAN": 101, "LAK": 73, "HSE06": 69}, "principal_values_MHz": {"r²SCAN": [101, 101, 102], "LAK": [73, 73, 74], "HSE06": [69, 69, 70]}}], "ESR_pattern's_standard_deviation_mT": {"whole": {"r²SCAN": 577.3, "LAK": 620.6, "HSE06": 645.3}, "without_the_nucleus_that_adds_most": {"r²SCAN": 28.8, "LAK": 21.8, "HSE06": 21.8}}, "run_times": ["r²SCAN single point with spin, and hyperfine couplings, in VASP (168 atoms): 1,642 s on 16 vCPUs (Intel Xeon).", "LAK single point with spin, and hyperfine couplings, in VASP (168 atoms): 2,696 s on 16 vCPUs (Intel Xeon).", "HSE06 single point with spin, and hyperfine couplings, in VASP (168 atoms): 3,639 s on 32 vCPUs (AMD EPYC)."]}